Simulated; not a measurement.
{"material": "amorphous B₅₇Mg₃₁Si₁₂ oxide", "family": "silicate glasses and oxynitrides", "design": {"base": "B", "second": "Si", "second_percent": 12, "third": "Mg", "third_percent": 31, "fourth": null, "fourth_percent": 0, "nitrogen": 0}, "nominal_atomic_percent": {"B": 23.7, "Mg": 12.89, "O": 58.42, "Si": 4.99}, "method": "One cell of this glass, which learned potentials quenched from the melt and DFT then relaxed. One cell's values scatter about the glass's. Springs kept the hot anions from pairing. So fast a quench leaves more disorder than a real glass has, and the composition may really crystallise or unmix. VASP then calculated the cells in r²SCAN+rVV10 at one k-point, without spin. A learned potential proposes how the ions follow a strain or a field, and directions in which it slides are pinned. That can leave one cell's modulus a fifth too high. The moduli are Voigt's averages, an upper bound. Neighbours are counted within 1.32 times the cation's usual distance to its three nearest anions, and their means are over the cations. The mean bond length averages each kind of bond's median. The formation energy is from the elements' crystals and molecules, with no correction. The electrons' responses are plain r²SCAN's. The spectrum is of independent electrons on a finer mesh, with the empty bands raised by HSE06's shift. Tauc's line is fitted where α is 30,000 to 200,000 per cm, and no gap is given where it ends well below the cells' lowest transitions. The index is at 633 nm, from ε∞ in a finite field, with that spectrum's dispersion.", "check_against_measurements": {"summary": "Against measurements on dense films and bulk glasses of oxides and oxynitrides, this method's mean error, and its root-mean-square error in a change, were: density 1% low and 5% (45 cases); Young's modulus 18% low and 21% (29 cases); index 1% high and 3% (34 cases); dielectric constant κ 3% low and 37% (76 cases); Tauc gap 13% low and 23% (31 cases, and 1 with no value). Over amorphous materials of all sorts, they were 1% high and 2% for 50 bond lengths, and 1% high and 13% for 53 coordination numbers. No formation energy or thermal conductivity was compared.", "properties": {"density": {"bar": "met", "least_change_taken_as_resolved": "12%"}, "Young's modulus": {"bar": "missed, with an error in a change of 21% (23% among films), against a bar of 11% and 64% for predicting no change", "least_change_taken_as_resolved": "26%"}, "refractive index": {"bar": "missed, with an error in a change of 4.1% among films, against a bar of 3.5% and 19% for predicting no change", "least_change_taken_as_resolved": "7%"}, "dielectric constant κ": {"bar": "missed, with an error in a change of 37% (45% among films), against a bar of 15% and 90% for predicting no change", "least_change_taken_as_resolved": "57%"}, "Tauc gap": {"bar": "missed, with an error in a change of 23%, against a bar of 9% and 39% for predicting no change", "least_change_taken_as_resolved": "26%"}, "mean bond length": {"bar": "missed, with an error in a change of 2.7% among films, against a bar of 2% and 22% for predicting no change", "least_change_taken_as_resolved": "4%"}, "mean coordination number": {"bar": "missed, with an error in a change of 13% (15% among films), against a bar of 10% and 69% for predicting no change", "least_change_taken_as_resolved": "17%"}}}, "atoms_in_the_cell": {"B": 24, "Mg": 13, "O": 59, "Si": 5}, "density_g_per_cm3": 2.263, "youngs_modulus_gpa": 42.367, "mean_coordination": 3.571, "mean_bond_length_angstrom": 1.652, "formation_energy_ev_per_atom": -2.701, "bulk_modulus_gpa": 31.447, "shear_modulus_gpa": 16.609, "failures": [], "structure_from_the_learned_potential": {"cubic_cell_side_angstrom": 10.705, "positions_angstrom": {"B": [[3.928, 4.863, 8.903], [7.867, 5.401, 2.292], [9.506, 10.622, 6.864], [4.127, 6.506, 4.559], [9.057, 7.084, 10.057], [1.462, 5.822, 1.92], [6.896, 9.256, 1.777], [6.508, 1.253, 7.93], [0.696, 7.387, 10.59], [10.319, 0.236, 0.778], [4.477, 10.535, 4.08], [1.779, 5.92, 4.273], [4.876, 7.637, 6.624], [2.792, 0.594, 8.669], [9.765, 2.319, 1.979], [3.436, 0.877, 0.186], [8.476, 3.747, 0.661], [0.868, 9.803, 3.828], [9.351, 2.476, 4.356], [4.467, 8.804, 2.354], [4.192, 7.375, 0.494], [1.832, 0.403, 1.91], [9.153, 8.764, 6.449], [5.879, 0.402, 0.412]], "Mg": [[9.613, 7.854, 2.193], [6.199, 6.702, 9.169], [5.013, 2.208, 2.256], [7.33, 6.373, 6.325], [7.97, 9.749, 9.704], [9.007, 10.425, 3.556], [0.353, 9.646, 9.192], [5.696, 4.126, 7.389], [2.889, 8.819, 5.342], [3.073, 8.449, 8.808], [5.983, 3.222, 10.258], [2.557, 3.792, 6.333], [6.585, 1.753, 4.701]], "O": [[7.874, 7.694, 9.82], [6.186, 2.487, 8.402], [5.969, 3.203, 3.6], [0.98, 0.038, 0.873], [7.098, 0.248, 8.542], [3.696, 8.171, 7.013], [1.605, 0.18, 3.209], [9.629, 3.658, 8.045], [6.287, 1.614, 0.771], [2.067, 10.19, 8.494], [3.741, 4.77, 7.575], [9.778, 1.139, 7.24], [4.345, 6.128, 1.026], [3.794, 0.934, 7.829], [9.723, 0.938, 1.856], [6.44, 4.727, 5.695], [4.518, 7.691, 9.936], [3.041, 1.0, 1.525], [9.92, 2.922, 3.174], [6.052, 1.057, 6.516], [9.697, 3.103, 5.505], [7.484, 5.319, 7.994], [4.088, 2.64, 5.795], [8.809, 7.567, 6.197], [5.818, 8.639, 2.34], [10.048, 7.805, 0.077], [9.663, 9.443, 7.677], [2.262, 4.726, 1.765], [8.736, 6.243, 1.781], [6.706, 9.972, 0.568], [4.593, 0.161, 10.666], [4.441, 3.47, 0.896], [3.916, 9.421, 3.466], [10.54, 9.278, 3.107], [7.964, 3.913, 10.098], [1.34, 7.955, 9.577], [7.092, 5.656, 3.401], [1.242, 6.601, 0.821], [0.996, 6.229, 3.131], [9.524, 5.903, 9.527], [1.68, 4.909, 5.054], [9.635, 3.048, 0.823], [2.944, 4.854, 9.866], [8.094, 9.191, 2.34], [1.195, 2.667, 7.05], [4.514, 5.366, 3.962], [7.677, 4.14, 1.684], [3.661, 8.339, 1.384], [1.163, 9.456, 5.064], [5.381, 0.64, 3.536], [8.443, 1.46, 4.299], [9.7, 10.487, 10.395], [3.986, 10.65, 5.374], [5.265, 4.901, 9.32], [2.683, 1.31, 9.87], [5.019, 7.318, 5.236], [5.956, 7.396, 7.365], [9.035, 9.988, 5.697], [2.82, 6.929, 4.481]], "Si": [[4.39, 1.216, 6.378], [3.511, 4.75, 0.7], [8.687, 4.689, 8.813], [10.346, 2.688, 6.949], [6.005, 4.692, 4.151]]}}, "structure_relaxed_by_dft": {"cubic_cell_side_angstrom": 10.68, "positions_angstrom": {"B": [[3.912, 4.827, 8.868], [7.892, 5.37, 2.332], [9.442, 10.59, 6.839], [4.1, 6.51, 4.572], [9.04, 7.07, 10.048], [1.443, 5.787, 1.912], [6.87, 9.212, 1.752], [6.498, 1.249, 7.902], [0.704, 7.371, 10.568], [10.315, 0.227, 0.765], [4.467, 10.487, 4.077], [1.744, 5.934, 4.294], [4.898, 7.649, 6.617], [2.767, 0.649, 8.631], [9.774, 2.32, 1.969], [3.428, 0.902, 0.173], [8.48, 3.745, 0.668], [0.862, 9.815, 3.865], [9.343, 2.482, 4.345], [4.429, 8.766, 2.341], [4.142, 7.326, 0.498], [1.848, 0.392, 1.92], [9.134, 8.723, 6.399], [5.873, 0.402, 0.388]], "Mg": [[9.618, 7.838, 2.226], [6.171, 6.706, 9.143], [4.989, 2.183, 2.25], [7.34, 6.354, 6.29], [7.965, 9.721, 9.673], [8.951, 10.408, 3.534], [0.355, 9.63, 9.123], [5.736, 4.14, 7.401], [2.861, 8.831, 5.38], [3.082, 8.463, 8.805], [5.976, 3.224, 10.245], [2.545, 3.767, 6.284], [6.558, 1.777, 4.681]], "O": [[7.846, 7.666, 9.825], [6.211, 2.487, 8.393], [5.941, 3.208, 3.562], [0.998, 0.007, 0.889], [7.072, 0.216, 8.489], [3.72, 8.181, 7.019], [1.628, 0.186, 3.226], [9.632, 3.639, 8.043], [6.288, 1.609, 0.767], [2.07, 10.194, 8.454], [3.75, 4.705, 7.537], [9.727, 1.127, 7.224], [4.276, 6.078, 1.035], [3.771, 1.02, 7.803], [9.72, 0.937, 1.842], [6.411, 4.711, 5.677], [4.493, 7.651, 9.919], [3.053, 0.996, 1.526], [9.938, 2.914, 3.171], [6.022, 1.091, 6.488], [9.677, 3.096, 5.507], [7.484, 5.3, 7.96], [4.038, 2.619, 5.675], [8.844, 7.514, 6.119], [5.78, 8.601, 2.297], [10.026, 7.784, 0.101], [9.614, 9.401, 7.645], [2.2, 4.655, 1.751], [8.834, 6.172, 1.882], [6.692, 9.941, 0.546], [4.584, 0.187, 10.602], [4.411, 3.424, 0.876], [3.895, 9.378, 3.464], [10.514, 9.277, 3.143], [7.951, 3.925, 10.085], [1.341, 7.954, 9.552], [7.056, 5.656, 3.391], [1.248, 6.558, 0.8], [1.012, 6.244, 3.12], [9.515, 5.894, 9.507], [1.613, 4.932, 5.086], [9.641, 3.05, 0.813], [2.919, 4.806, 9.826], [8.071, 9.142, 2.321], [1.212, 2.609, 7.031], [4.471, 5.369, 3.955], [7.676, 4.128, 1.694], [3.61, 8.295, 1.385], [1.138, 9.505, 5.123], [5.369, 0.623, 3.531], [8.415, 1.478, 4.273], [9.696, 10.468, 10.343], [3.977, 10.604, 5.375], [5.255, 4.894, 9.299], [2.653, 1.341, 9.85], [5.025, 7.295, 5.234], [5.995, 7.407, 7.343], [8.97, 9.961, 5.666], [2.791, 6.942, 4.532]], "Si": [[4.355, 1.233, 6.338], [3.46, 4.695, 0.696], [8.684, 4.675, 8.795], [10.332, 2.664, 6.943], [5.964, 4.69, 4.132]]}}, "run_times": ["melt and quench on the learned potential PET-MAD-S 1.6 (with VASP's single points, to correct its pressure), 6 runs (101 atoms): 6,471 to 6,590 s each on 4 vCPUs (AMD EPYC).", "r²SCAN+rVV10 relaxation in VASP, 6 runs (101 atoms): 220 to 513 s each on 16 vCPUs (AMD EPYC).", "r²SCAN response to a field in VASP, 4 runs (101 atoms): 491 to 768 s each on 16 vCPUs (AMD EPYC, Intel Xeon).", "r²SCAN+rVV10 force constants in VASP, 4 runs (101 atoms): 396 to 487 s each on 16 vCPUs (AMD EPYC, Intel Xeon).", "r²SCAN+rVV10 elastic constants in VASP, 6 runs (101 atoms): 554 to 1,232 s each on 16 vCPUs (AMD EPYC, Intel Xeon).", "HSE06 levels in VASP, 4 runs (101 atoms): 80 to 148 s each on 16 vCPUs (AMD EPYC).", "r²SCAN optical spectrum in VASP, 4 runs (101 atoms): 340 to 632 s each on 16 vCPUs (AMD EPYC, Intel Xeon)."]}